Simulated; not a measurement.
{"formula": "V3C2", "space_group": "Cmcm", "property": "Bader charges", "method": {"name": "r²SCAN, with Bader's analysis of the density", "program": "our DFT code", "known_error": "In our tests on over 100 crystals, our DFT code's and VASP's mean charges of an element differed by 0.01 e in the median, and by about 0.3 e at most, in perchlorates, where our DFT code's match a calculation with all the electrons."}, "notes": ["Sites are numbered by element in the order of the structure's list, and are given only where an element's atoms differ by 0.05 e or more.", "A Bader charge is not an oxidation state: in a salt it's usually smaller, and in an alloy it also counts how the atoms share the space.", "Our own script averages the atoms' charges, and gives any maximum of the density on a bond between two like atoms of a non-metal or metalloid to those atoms.", "Electrons between the atoms, as in an electride, count as an atom's unless the density has a maximum there."], "caution": "The crystal's structure or ground state is in some doubt; see the notes after the results.", "values": {"mean_charges_e": {"V": 1.2, "C": -1.8}, "charges_of_unlike_sites_e": {"V1": 1.35, "V2": 1.13, "C1": -1.84, "C2": -1.76}, "mean_basin_volumes_Å3": {"V": 8.9, "C": 10.8}}, "structure": {"cell": {"a": 2.92, "b": 9.378, "c": 7.083}, "sites": [["V", "4c", 0, 0.0894, 0.25], ["V", "8f", 0, 0.3603, 0.072], ["C", "4a", 0, 0, 0], ["C", "4c", 0, 0.7374, 0.25]], "relaxed_in": "r²SCAN", "starting_structure": "a calculated one from the Alexandria database"}, "ground_state": {"method": "r²SCAN", "program": "our DFT code", "energy_above_hull_meV_per_atom": 27, "magnetic_order": "none"}, "notes_on_the_results": {"notes": ["The remaining notes are on the crystal's structure and ground state.", "Learned potentials relaxed some other structures of this formula and put them higher, and DFT didn't calculate them, so one may still be lower."]}, "run_times": {"this_property": ["Our DFT code, r²SCAN single point with Bader charges (10 atoms, 960 k-points): 16 s on 4 vCPUs (AMD EPYC)."]}}